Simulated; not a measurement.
{"formula": "LiSi2N3", "space_group": "Cmc2_1", "property": "point defect", "of": {"defect": "interstitial N"}, "method": {"name": "DD-RSH-CAM supercell at one k-point, with the atoms held where r²SCAN left them after a search in PBEsol, and corrected for its size", "program": "VASP 6.6.1, with our DFT code for the band gap and the permittivities, and pydefect 0.10.1 for the correction"}, "notes": ["Charges from +3 to −3 were calculated, in a supercell of 96 atoms whose images lie 10.6 Å apart. There, at one mean-value k-point, away from Γ, VASP relaxed 25 defect structures with PBEsol, and then, with r²SCAN, the best at each charge that the defect held. A relaxation stops, often at its first step in the second functional, once it is predicted to gain under 4 meV more in the first or 8 meV in the second, and that gain is counted. One that runs out of steps may have up to 50 meV left. The size correction (after Kumagai and Oba) uses a static permittivity of 7.7 to 9.5 by axis.", "Each charge's spin was chosen at a k-point that splits degenerate levels, and in PBEsol unless another came close there, so a higher one may be the true one. Only its likeliest places were calculated, so a lower one may have been missed. Only the nearest neighbours are listed, so longer bonds may be left out.", "The remaining notes are on the crystal's structure and ground state.", "The gap in r²SCAN is typically 20 to 30% too narrow, by our tests."], "caution": "Some of these results are doubtful; see the notes after them.", "values": {"host_band_gap_eV": 7.66, "stable_charges": [2, 1, -1, -3], "further_charges_may_be_stable": true, "transition_levels": [{"charges": "+2/+1", "above_valence_band_eV": 1.26, "below_conduction_band_eV": 6.4}, {"charges": "+1/-1", "above_valence_band_eV": 3.53, "below_conduction_band_eV": 4.13}, {"charges": "-1/-3", "above_valence_band_eV": 4.89, "below_conduction_band_eV": 2.77}]}, "structure": {"cell": {"a": 9.206, "b": 5.286, "c": 4.778}, "sites": [["Li", "4a", 0, 0.159, 0], ["Si", "8b", 0.1658, 0.3366, 0.4875], ["N", "4a", 0, 0.2255, 0.5666], ["N", "8b", 0.1981, 0.3606, 0.126]], "relaxed_in": "r²SCAN", "starting_structure": "a calculated one from the Materials Project"}, "ground_state": {"method": "r²SCAN", "program": "our DFT code", "energy_above_hull_meV_per_atom": 0, "magnetic_order": "none"}, "notes_on_the_results": {"notes": ["VASP then ran DD-RSH-CAM on seven of the defect's structures and on the perfect cell, with the atoms held. Those are the states that were stable in r²SCAN or might become so, and the hybrid hasn't tested any other charge. The valence-band top is the perfect cell's highest level, moved by r²SCAN's step from its k-point to the true top, and the gap of 7.7 eV is DD-RSH-CAM's by our DFT code. DD-RSH-CAM's share of exact exchange falls from 100% at short range to 25% at long range, which is the inverse of the crystal's electronic permittivity, and is half way between at 0.3 Å.", "As the Fermi level rises through the gap, the defect's charge goes from +2 to +1, then −1, then −3. (+2/+1) lies 1.26 eV above the valence-band top and 6.40 eV below the conduction-band bottom. (+1/−1) lies 3.53 eV above the valence-band top and 4.13 eV below the conduction-band bottom. It takes more than one electron at once, but there the charge 0 lies 0.00 eV higher, so near that a negative U isn't shown. (−1/−3) lies 4.89 eV above the valence-band top and 2.77 eV below the conduction-band bottom. It takes more than one electron at once, but there the charge −2 lies 0.02 eV higher, so near that a negative U isn't shown.", "Counting from the valence-band top, the study from r²SCAN's energies, in HSE06's gap of 6.5 eV, has (+2/+1) at 0.92 eV; (+1/0) at 2.68 eV; (0/−1) at 2.85 eV; (−1/−2) at 3.96 eV; (−2/−3) at 4.28 eV. That puts (+2/+1) 5.59 eV, (+1/0) 3.83 eV, (0/−1) 3.65 eV, (−1/−2) 2.55 eV and (−2/−3) 2.23 eV below HSE06's conduction-band bottom.", "At a charge of −3, it has 4 Si at 1.89 to 1.95 Å and 1 Li at 1.92 Å, and one N atom has moved 0.9 Å away from it. At a charge of −1, it has 1 N at 1.54 Å and 1 Li at 1.86 Å. At a charge of +1, with two unpaired electrons and 72% of the atoms' spin on one N, it has 1 N at 1.30 Å. At a charge of +2, with one unpaired electron and 79% of the atoms' spin on one N, it has 1 N at 1.20 Å, and one Li atom has moved 0.8 Å away from it.", "At a charge of 0, DD-RSH-CAM leaves a force of 1.3 eV/Å, net of any in the perfect cell, on an atom of a localised state that misses being stable by 0.00 eV, so that state might gain up to some tenths of an eV by relaxing."], "on_the_method": {"known_error": "This sort of defect wasn't checked systematically, but donors' levels deeper than 0.1 eV were 0.4 eV from measured ones on average, and anion vacancies' 0.2 eV."}}, "run_times": {"this_property": ["Our DFT code, r²SCAN DFPT permittivity and Born charges with their ground state (12 atoms, 96 k-points, further k-points of its own for the field's response): 16 s on 4 vCPUs (Intel Xeon 6975P-C).", "Our DFT code, RPA@r²SCAN dielectric matrix at one q-point with its ground state (12 atoms, 6 k-points, 1,043 empty bands, 150 eV screening cutoff): 21 s on 16 vCPUs (Intel Xeon).", "Our DFT code, DD-RSH-CAM single point (12 atoms, 48 k-points): 19 s on 16 vCPUs (Intel Xeon).", "Our DFT code, DD-RSH-CAM's screened stand-in single point with band energies (12 atoms, 48 k-points, bands at 6 k-points): 48 s on 16 vCPUs (Intel Xeon).", "Our DFT code, r²SCAN single point (12 atoms, 96 k-points): 4 s on 4 vCPUs (Intel Xeon 6975P-C).", "Our DFT code, HSE06 single point with band energies (12 atoms, 48 k-points, bands at 6 k-points): 32 s on 16 vCPUs (AMD EPYC).", "Our DFT code, r²SCAN single point with band energies (12 atoms, 216 k-points, bands at 4 k-points): 13 s on 4 vCPUs (Intel Xeon).", "Our DFT code, r²SCAN DFPT Γ-point phonons, permittivity and Born charges with their ground state (12 atoms, 96 k-points, further k-points of its own for the field's response): 46 s on 4 vCPUs (Intel Xeon 6975P-C).", "pydefect, finite-size charge corrections, 35 runs: 2 to 3 s each on 4 vCPUs, summing to 77 s.", "Its runs, timed or not, include those on the perfect crystal, and the semilocal search for the defect's structures."]}}